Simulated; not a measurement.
{"formula": "Hf6Pt7Al16", "space_group": "Fm-3m", "property": "a calculation that gave no result", "of": {"calculation": "the Boltzmann equation for a metal", "settings": {"spin-orbit": false, "functional": "r2SCAN"}}, "method": {"name": "An attempt at harmonic phonons and their coupling to the electrons by linear response in r²SCAN, without spin–orbit coupling, and then at the Boltzmann equation", "program": "dft"}, "structure": {"cell": {"a": 12.305}, "sites": [["Hf", "24e", 0.3182, 0, 0], ["Pt", "4a", 0, 0, 0], ["Pt", "24d", 0, 0.25, 0.25], ["Al", "32f", 0.1201, 0.1201, 0.1201], ["Al", "32f", 0.3348, 0.3348, 0.3348]], "relaxed_in": "r²SCAN", "starting_structure": "a calculated one from the Materials Project"}, "ground_state": {"method": "r²SCAN", "program": "dft", "energy_above_hull_meV_per_atom": 0, "magnetic_order": "none"}, "notes_on_the_results": {"notes": ["No value is given. The calculation needed more memory than a run is given here."]}, "run_times": {"this_calculation": ["r²SCAN single point (29 atoms, 3×3×3 k-mesh): 18 s on 4 vCPUs (Intel Xeon).", "r²SCAN single point (29 atoms, 6×6×6 k-mesh): 7 s on 16 vCPUs (AMD EPYC).", "r²SCAN relaxation (29 atoms, 5×5×5 k-mesh, 2 steps): 12 s on 16 vCPUs (Intel Xeon).", "r²SCAN DFPT electron–phonon coupling with its ground state, Boltzmann resistivity and Eliashberg equations, out of memory (29 atoms, 108 k-points, 4-point q-mesh): 1.8 h on 60 vCPUs (Intel Xeon).", "r²SCAN DFPT electron–phonon coupling with its ground state, Boltzmann resistivity and Eliashberg equations, out of memory (29 atoms, 108 k-points, 4-point q-mesh): 3.2 h on 60 vCPUs (Intel Xeon).", "Together these used 299 vCPU-hours."]}}